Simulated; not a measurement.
{"formula": "K3Na5Cl8", "space_group": "R-3m", "property": "refractive index and optical absorption", "method": {"name": "r²SCAN+rVV10 by independent particles, moved to HSE06's gap, without excitons, local fields, phonons or spin–orbit coupling", "program": "dft", "known_error": "In our tests on 54 crystals with direct gaps over 1.2 eV, it missed the refractive index measured below the gap by 3% on average, while Abbe numbers were about a quarter too high, and absorption near the edge was often only half the measured."}, "notes": ["The onsets rest on HSE06's gap, which is too narrow in such halides, and leave out excitons, which lower a real edge and so take back part of that error. In our tests on five, that gap lay from 1.5 eV under the measured edge of absorption to 0.3 above it.", "The remaining notes are on the crystal's structure and ground state.", "The gap of a halide in r²SCAN+rVV10 is typically 25 to 35% too narrow, by our tests."], "values": {"refractive_index_at_long_wavelengths": 1.58, "electronic_permittivity": 2.49, "refractive_index_at_589_nm": 1.59, "refractive_index_at_589_nm_by_polarisation": {"across c": 1.59, "along c": 1.6}, "birefringence_at_long_wavelengths": 0.002, "birefringence_at_589_nm": 0.002, "abbe_number": 49, "onset_of_direct_absorption_at_1_per_μm_eV": 6.47, "onset_above_band_gap_eV": 0.02, "onset_of_direct_absorption_at_10_per_μm_eV": 7.17, "direct_absorption_at_589_nm_per_μm": 0, "efficiency_of_an_ideal_solar_cell_0.5_μm_thick_by_direct_absorption_percent": 0.0}, "structure": {"cell": {"a": 8.215, "c": 20.339}, "sites": [["K", "9d", 0.5, 0, 0.5], ["Na", "3a", 0, 0, 0], ["Na", "3b", 0, 0, 0.5], ["Na", "9e", 0.5, 0, 0], ["Cl", "6c", 0, 0, 0.26], ["Cl", "18h", 0.1604, 0.8396, 0.5897]], "relaxed_in": "r²SCAN+rVV10", "starting_structure": "a calculated one from the Alexandria database"}, "ground_state": {"method": "r²SCAN+rVV10", "program": "dft", "energy_above_hull_meV_per_atom": 24, "magnetic_order": "none"}, "notes_on_the_results": {"notes": ["Every transition is moved up by 0.72 eV, which makes the least direct gap 6.45 eV, as in HSE06. That is also its band gap.", "The transition across r²SCAN+rVV10's least direct gap, at Γ, is allowed: its Kane energy 2|p|²/m is 7.61 eV, as a mean over polarisations. That is summed over the 3 transitions within about 0.03 eV of the lowest.", "The polarisations' onsets lie close together: their spread, from where one reaches 1 per μm to where all do, is 0.02 eV.", "Up to 13 eV, the mean ε₂, smoothed by 0.1 eV, has peaks of 4.0 at 9.0 eV, 2.8 at 10.5 eV and 4.2 at 11.9 eV."]}, "run_times": {"this_property": ["HSE06 single point with band energies (16 atoms, 16 k-points, bands at 2 k-points): 13 s on 16 vCPUs (Intel Xeon).", "r²SCAN+rVV10 single point with independent-particle optics (16 atoms, 50 k-points, 143 bands, k·p interpolation between the k-points): 46 s on 4 vCPUs (Intel Xeon).", "r²SCAN+rVV10 single point with independent-particle optics (16 atoms, 50 k-points, 1 k-point for the optics, 46 empty bands): 30 s on 4 vCPUs (Intel Xeon).", "Together these used 8.5 vCPU-minutes."]}}